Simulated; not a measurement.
{"material": "amorphous Si₄₃La₃₇Ta₂₀ oxynitride with 39% N", "family": "silicate, aluminate and oxynitride glasses", "design": {"Al": 0, "Mg": 0, "Sr": 0, "La": 37, "Y": 0, "Sc": 0, "Ta": 20, "Ti": 0, "nitrogen": 39}, "nominal_atomic_percent": {"Si": 16.52, "La": 14.22, "Ta": 7.68, "O": 37.56, "N": 24.01}, "method": "A learned potential (a NEP fitted to r²SCAN) cooled 16 melts of about 401 atoms from 3727 K at 7 K/ps in LAMMPS. Anions were kept from pairing in the melts, and any percentage of N in the name is of the anions. The densities and neighbours are the potential's, at 300 K, over the 16 that stayed amorphous. The mean coordination counts the anions around a cation, which lie within 3.2 Å of La, 2.1 Å of Si and 2.6 Å of Ta, or 0.1 Å more for nitrogen. The neighbours are counted in the same way. The rest are means over small cells, which the potential quenched faster. r²SCAN in the DFT code relaxed the atoms without spin, in a cell whose volume the potential had set, and HSE06 was run on the result. A gap lies between a cell's highest filled and lowest empty levels at Γ, so tail and defect states count. The formation energy is from the elements' crystals and O₂ and N₂ molecules, with no correction. The quench is many orders of magnitude faster than any real melt's, and the glass has no hydrogen or pores, so a deposited film may be denser or lighter. This composition may crystallise, unmix or lose nitrogen when it is really melted.", "check_against_measurements": {"summary": "This method's density was compared with 56 measurements on bulk silicate, aluminate and oxynitride glasses, of which 23 were new after the potential's last refit. It was 4% low on average and 11% low at worst, in the only glass with Ta, and a change between two glasses was off by 3.7% (root mean square). Only one glass had Ti, and every one with nitrogen also had Mg, Sr, Sc, Y or La. The number density is the same quantity over the known mean mass, so it has the same errors. No deposited film was compared, and nor was any gap, formation energy or coordination number.", "properties": {"density": {"bar": "met", "least_change_taken_as_resolved": "8%"}, "number density": {"bar": "met", "least_change_taken_as_resolved": "8%"}}}, "density_g_per_cm3": {"mean": 5.517, "standard_error": 0.012}, "atoms_per_nm3": {"mean": 69.708, "standard_error": 0.16}, "mean_coordination": {"mean": 5.468, "standard_error": 0.014}, "formation_energy_ev_per_atom": {"mean": -2.466, "standard_error": 0.01}, "r2scan_gap_ev": {"mean": 2.992, "standard_error": 0.053}, "hse06_gap_ev": {"mean": 3.866, "standard_error": 0.055}, "each_glass_density_g_per_cm3": [5.456, 5.536, 5.564, 5.537, 5.598, 5.528, 5.52, 5.523, 5.564, 5.473, 5.538, 5.395, 5.504, 5.546, 5.521, 5.463], "neighbours": {"La": {"O": {"number": 4.991, "distance_angstrom": 2.575}, "N": {"number": 2.317, "distance_angstrom": 2.722}}, "Si": {"O": {"number": 2.008, "distance_angstrom": 1.656}, "N": {"number": 1.993, "distance_angstrom": 1.721}}, "Ta": {"O": {"number": 2.339, "distance_angstrom": 2.04}, "N": {"number": 2.88, "distance_angstrom": 2.021}}}, "small_cells": {"asked": 6, "relaxed": 6, "with_hse06": 6, "whose_relaxation_ended_early": 0, "with_crystalline_order": 0}, "run_times": ["a learned potential's quench at 7 K/ps in LAMMPS, 4 melts to a run, 4 runs (400 to 401 atoms): 3,192 to 3,405 s each on 4 vCPUs (AMD EPYC).", "a learned potential's quench of 6 small cells in LAMMPS (78 atoms): 214 s on 4 vCPUs (AMD EPYC).", "r²SCAN relaxation, 6 runs (78 to 81 atoms): 41 to 105 s each on 16 vCPUs (AMD EPYC).", "r²SCAN single point, 6 runs (78 to 81 atoms): 7 to 11 s each on 16 vCPUs (AMD EPYC, Intel Xeon).", "HSE06 single point, 6 runs (78 to 81 atoms): 17 to 25 s each on 16 vCPUs (AMD EPYC, Intel Xeon)."]}